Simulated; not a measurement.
{"subject": "In₂O₃ with Zr on 1.56% of the In sites (4.8×10²⁰ cm⁻³)", "series": ["Dopants on 1.56% of the In sites of In₂O₃ (4.8×10²⁰ cm⁻³)", "Zr on In in In₂O₃"], "host": {"name": "In₂O₃", "space_group": "Ia-3", "conventional_vectors_ang": {"a": [0.0, 0.0, -10.157], "b": [0.0, 10.157, 0.0], "c": [10.157, 0.0, 0.0]}, "about": "Its lattice was relaxed beforehand in our DFT code, with r²SCAN.", "conduction_edge_at": "Γ", "valence_edge_at": "0.19 of the way from Γ to H"}, "cell": {"about": "One neutral dopant in a periodic cell with the undoped lattice, so the dopants form an ordered array, all of them substitutional, with no pairs, clusters or compensating defects. It doesn't show whether so much can be dissolved, or how much of it would be active in a real sample. In particular, one neutral dopant can't form a negative DX centre by taking another's electron.", "formula": "In63O96Zr", "nearest_dopants_apart_ang": 14.4, "vectors_ang": [[0.0, 10.157, 10.157], [10.157, 0.0, 10.157], [10.157, 10.157, 0.0]]}, "structure": {"method": "r²SCAN in VASP 6.6.1 (our patched build), on a k-mesh of 3×3×3, through Γ, with our own optimiser. PBEsol first relaxed 12 starts with no symmetry in a cell of 80 atoms: the dopant on each of the 2 distinct sites, and on the best one or two, with its neighbours moved out or in, with a bond broken in either of two ways, and shaken. r²SCAN then relaxed the lowest few there, each with the symmetry that it nearly had, and the best once more with no symmetry and a bond stretched. The lowest, and up to three others that might be lower at this concentration, were then relaxed in this cell. A form with less symmetry is taken only if it's lower by about 0.03 eV. In r²SCAN, a dopant whose valence differs from the replaced atom's began with a moment, and unless one is given lost it, or was lower without it. A hybrid's own relaxation, which wasn't run, might trap a carrier that this leaves free.", "site": "In 24d, beside 6 O", "point_group": "2", "keeps_the_site's_symmetry": true, "dopant's_move_ang": 0.0, "bonds_ang": ["O 2.070", "O 2.070", "O 2.096", "O 2.096", "O 2.197", "O 2.197"], "the_replaced_atom's_bonds_ang": ["O 2.135", "O 2.135", "O 2.205", "O 2.205", "O 2.228", "O 2.228"], "atoms_near_the_dopant_ang": ["Zr 0.000 0.000 0.000", "O -1.514 -0.919 -1.073", "O -1.514 0.918 1.073", "O 0.713 -1.277 1.503", "O 0.713 1.277 -1.503", "O 1.196 -1.419 -1.177", "O 1.196 1.418 1.177", "In 2.213 0.012 2.553", "In 2.213 -0.012 -2.553", "In 2.219 -2.558 0.332", "In 2.219 2.558 -0.332", "In -0.344 -2.213 -2.567", "In -0.344 2.213 2.567", "O 3.509 0.968 -1.112", "O 3.509 -0.968 1.112", "In -2.893 0.003 -2.550", "In -2.893 -0.003 2.550", "In -0.348 2.883 -2.542", "In -0.349 -2.884 2.542", "In -2.898 -2.549 -0.338", "In -2.898 2.549 0.338", "O -1.448 1.337 -3.500", "O -1.448 -1.338 3.500", "O 0.858 -0.969 -3.950", "O 0.858 0.969 3.950"], "other_forms": [{"energy_over_it_eV": 0.2, "site": "In 8b, beside 6 O", "point_group": "-3", "keeps_the_site's_symmetry": true, "dopant's_move_ang": 0.0, "bonds_ang": ["O 2.117", "O 2.117", "O 2.117", "O 2.117", "O 2.117", "O 2.117"]}], "notes": ["Another site or form lies close, and the other methods might prefer it."]}, "lattice_strain": {"method": "r²SCAN in VASP 6.6.1 (our patched build): the doped cell's stress, less the undoped cell's and corrected for the plane waves' cutoff and the forces left on its atoms, over the host's stiffness. This is the strain that would free the cell, to first order, averaged over the dopant's orientations. It includes the free carriers' own effect. The bands below are at the undoped lattice, and the gap's further change is the undoped host's under this strain, in r²SCAN.", "known_error": "Against measured lattices, for 17 dopants in Si, Ge, diamond, GaAs, GaSb and two oxides, the median error in the strain over the dopants' density was 0.25 Å³, or 9%, with every sign right, which passed our check. In those oxides, Nb's in SrTiO₃ was 1% too large, and Sn's in In₂O₃ 37% too small. It has no layered host.", "mean_linear_strain_percent": 0.074, "linear_strain_over_the_dopants'_density_ang3": 1.56, "gap's_further_change_eV": -0.013}, "bands": {"method": "Each method is a self-consistent run in VASP 6.6.1 (our patched build) on the structure above, with a Gaussian smearing of 0.08 eV and no spin–orbit coupling. Our own script unfolds its orbitals by projecting them on the host's Bloch states. A doped cell's band edge is where most of the weight of the host's edge state has gone, so the dopant's own states may lie in the gap beyond it. Where the dopant splits degenerate states, an edge or valley is the mean of those that fold onto one k-point of the cell. Changes are from the same cell with no dopant, and an edge's own shift is against the mean potential at the cores of the host's atoms beyond the dopant's neighbours. A share on an atom is that of the weight within all the atoms' spheres. Carriers count as free where over half of their orbital (or 35%, if that gives a whole number of them) lies on the host's few states nearest the edge, or nearly all on its nearest dozen, and the edge itself holds some. Two filled orbitals that share one such state evenly count as one. The plane waves reach 430 eV, with the PAW files In_d_GW, O_GW and Zr_sv. The undoped host's Fermi surface for that many carriers comes from fine k-meshes of its primitive cell, in the same method, at 0 K, and gives the rigid bands' values. The unfolded band's shift and slope at one pair of k-points then give the values with the dopant, and those with the same carriers in a uniform background in its place. Those points lie away from the array's Bragg planes, on HSE06's surface for the nearest of 0.5, 1, 2 or 3 carriers in the cell. An ordered array also slows an orbital just by mixing in the host's states that it folds nearby, as a random alloy wouldn't. So the slope is divided by that which the same mixture of up to 14 of the nearest would have in the rigid bands. The Fermi level and the edges keep the array's repulsion between those states, except among nearly level ones, whose mean is taken. The optical mass is ne²/ε₀ωp², with ωp unscreened, so a measured plasma edge lies lower by about √ε∞. It has no enhancement by phonons. None of these functionals has the carriers' dynamical screening, which narrows a real doped crystal's gap, and only the hybrid has part of their exchange. The absorption edge is the lowest vertical transition that the carriers don't block, whether or not it's allowed, with no excitons or band tails. The band that holds no carriers is taken to shift as its edge does. The array folds host states near the conduction edge onto each other, and the dopant's self-consistent potential mixes them. The scattering potential is the root-mean-square matrix element between those that first become nearly level, about 0.99 eV from the edge and 0.54 Å⁻¹ apart, times the cell's volume. Where a second band is nearly level at the same wavevector, the mean includes the element with it too, which may be zero by symmetry. In the Born approximation the rate of scattering between them goes as its square. It isn't a mobility, and says nothing of scattering between other states. It's left out where the dopant mixes them strongly with further levels. Levels are from the doped cell's valence edge, and their ranges are over the k-points that were run. The dopant's own are the states with over a quarter of their weight on it, within the energies that were looked at.", "known_error": "The masses missed our check against measured plasma energies: for 10 pairs of host and dopant, HSE06's median error was 32%, and the meta-GGAs' 19 to 34%. In HSE06, Mo in In₂O₃ got no mass, and counts as a miss. P in Ge was within 1%, Sn in In₂O₃ about 10% too light, C in GaAs 45% too heavy, and Nb in SrTiO₃ 65% too light. Two labs' masses for Al in ZnO themselves differ by a factor of 1.8. The rise of the absorption edge, or of the Fermi level over the valence edge, missed our check: for 10 donors in oxides and GaN, HSE06's was always above the measured one, by a median of 0.24 eV, or 82%, and the meta-GGAs' by 0.23 to 0.29 eV. It had the right order in 39 of the 41 pairs of one lab's samples that differ by over 0.05 eV. The gap's narrowing by carriers missed our check: for Si in β-Ga₂O₃ and Zn in GaAs, HSE06 gave only about 12% of that inferred from measurements, and the meta-GGAs about 5%. In our tests on F in ZnO and Al in Si, a cutoff of 620 eV with finer grids moved the meta-GGAs' change of gap, Fermi level and mass by at most 1%. For Al in 54 atoms of Si, a finer k-mesh moved HSE06's by 3%, 1% and under 1%. The array's shape matters. For 147 dopants in two shapes of cell, scaled to one concentration, r²SCAN's change of gap differed by a median of 0.012 eV (28% of it), and for one in ten by over 0.04 eV, or more than its own size. Between two shapes of cell, for 120 donors and acceptors in r²SCAN, the dopant's effect on the Fermi level differed by a median of 0.006 eV (2% of its depth), and for one in ten by over 0.04 eV (9%). Its effect on the mass differed by under 4% of the mass for nine in ten. ", "r²SCAN, a meta-GGA": {"k_mesh": "3×3×3, through Γ", "spin": "It was run without spin.", "outcome": "Each dopant gives 1 free electron to the host's conduction band, or 4.8×10²⁰ cm⁻³.", "undoped_gap_eV": 1.647, "gap_change_eV": 0.046, "conduction_edge": {"shift_eV": 0.023, "weight_kept_percent": 99, "on_the_dopant_percent": 0.3}, "valence_edge": {"shift_eV": -0.024, "weight_kept_percent": 96, "on_the_dopant_percent": 0.0, "split_between": [{"shift_eV": -0.153, "weight_percent": 10}, {"shift_eV": -0.012, "weight_percent": 87}]}, "free_electrons": {"with_the_dopant": {"fermi_level_above_the_conduction_edge_eV": 0.825, "fermi_level_above_the_valence_edge_eV": 2.519, "absorption_edge's_rise_eV": 0.876, "optical_mass_in_electron_masses": 0.334, "unscreened_plasma_energy_eV": 1.4}, "undoped_in_a_uniform_background": {"gap_change_eV": -0.009, "fermi_level_above_the_conduction_edge_eV": 0.846, "absorption_edge's_rise_eV": 0.842, "optical_mass_in_electron_masses": 0.328, "unscreened_plasma_energy_eV": 1.42}, "undoped_with_rigid_bands": {"fermi_level_above_the_conduction_edge_eV": 0.845, "absorption_edge's_rise_eV": 0.849, "optical_mass_in_electron_masses": 0.329, "unscreened_plasma_energy_eV": 1.42, "states_at_the_fermi_level_per_eV_cm3": 1.1e+21}, "rigid_bands'_change_with_spin_orbit_coupling": {"fermi_level's_depth_eV": -0.001, "optical_mass_percent": 0}}, "band_at_the_fermi_surface": {"slope_over_the_undoped_band's": 0.98, "with_only_the_seven_nearest_put_down_to_the_array": 0.98, "with_the_array's_own_slowing": 0.98, "weight_kept_percent": 99, "on_the_dopant_percent": 0.3, "on_the_replaced_atom_when_undoped_percent": 0.9}, "scattering_potential_for_electrons_eV_ang3": 56.0, "dopant's_own_levels": [{"shell": "d", "lies": "in the conduction band", "mean_eV": 5.11, "range_eV": [4.69, 5.54], "filled_percent": 0, "on_the_dopant_percent": 40}], "energies_looked_at_eV": [-1.2, 5.2]}, "TASK, a meta-GGA made for band gaps": {"k_mesh": "3×3×3, through Γ", "spin": "It was run without spin.", "outcome": "Each dopant gives 1 free electron to the host's conduction band, or 4.8×10²⁰ cm⁻³.", "undoped_gap_eV": 2.666, "gap_change_eV": 0.03, "conduction_edge": {"shift_eV": 0.005, "weight_kept_percent": 99, "on_the_dopant_percent": 0.2}, "valence_edge": {"shift_eV": -0.025, "weight_kept_percent": 96, "on_the_dopant_percent": 0.0, "split_between": [{"shift_eV": -0.164, "weight_percent": 11}, {"shift_eV": -0.011, "weight_percent": 86}]}, "free_electrons": {"with_the_dopant": {"fermi_level_above_the_conduction_edge_eV": 0.744, "fermi_level_above_the_valence_edge_eV": 3.44, "absorption_edge's_rise_eV": 0.78, "optical_mass_in_electron_masses": 0.35, "unscreened_plasma_energy_eV": 1.37}, "undoped_in_a_uniform_background": {"gap_change_eV": -0.025, "fermi_level_above_the_conduction_edge_eV": 0.761, "absorption_edge's_rise_eV": 0.742, "optical_mass_in_electron_masses": 0.344, "unscreened_plasma_energy_eV": 1.38}, "undoped_with_rigid_bands": {"fermi_level_above_the_conduction_edge_eV": 0.758, "absorption_edge's_rise_eV": 0.764, "optical_mass_in_electron_masses": 0.345, "unscreened_plasma_energy_eV": 1.38, "states_at_the_fermi_level_per_eV_cm3": 1.1e+21}}, "band_at_the_fermi_surface": {"slope_over_the_undoped_band's": 0.98, "with_only_the_seven_nearest_put_down_to_the_array": 0.98, "with_the_array's_own_slowing": 0.98, "weight_kept_percent": 99, "on_the_dopant_percent": 0.3, "on_the_replaced_atom_when_undoped_percent": 0.9}, "scattering_potential_for_electrons_eV_ang3": 57.0, "dopant's_own_levels": [{"shell": "d", "lies": "in the conduction band", "mean_eV": 5.84, "range_eV": [5.47, 6.3], "filled_percent": 0, "on_the_dopant_percent": 42}], "energies_looked_at_eV": [-1.2, 6.2]}, "LAK, a meta-GGA made for gaps and bonding": {"k_mesh": "3×3×3, through Γ", "spin": "It was run without spin.", "outcome": "Each dopant gives 1 free electron to the host's conduction band, or 4.8×10²⁰ cm⁻³.", "undoped_gap_eV": 1.917, "gap_change_eV": 0.049, "conduction_edge": {"shift_eV": 0.026, "weight_kept_percent": 99, "on_the_dopant_percent": 0.3}, "valence_edge": {"shift_eV": -0.023, "weight_kept_percent": 96, "on_the_dopant_percent": 0.0, "split_between": [{"shift_eV": -0.157, "weight_percent": 12}, {"shift_eV": -0.01, "weight_percent": 86}]}, "free_electrons": {"with_the_dopant": {"fermi_level_above_the_conduction_edge_eV": 0.795, "fermi_level_above_the_valence_edge_eV": 2.761, "absorption_edge's_rise_eV": 0.848, "optical_mass_in_electron_masses": 0.34, "unscreened_plasma_energy_eV": 1.39}, "undoped_in_a_uniform_background": {"gap_change_eV": -0.002, "fermi_level_above_the_conduction_edge_eV": 0.814, "absorption_edge's_rise_eV": 0.815, "optical_mass_in_electron_masses": 0.334, "unscreened_plasma_energy_eV": 1.4}, "undoped_with_rigid_bands": {"fermi_level_above_the_conduction_edge_eV": 0.813, "absorption_edge's_rise_eV": 0.817, "optical_mass_in_electron_masses": 0.334, "unscreened_plasma_energy_eV": 1.4, "states_at_the_fermi_level_per_eV_cm3": 1.1e+21}}, "band_at_the_fermi_surface": {"slope_over_the_undoped_band's": 0.98, "with_only_the_seven_nearest_put_down_to_the_array": 0.98, "with_the_array's_own_slowing": 0.98, "weight_kept_percent": 99, "on_the_dopant_percent": 0.3, "on_the_replaced_atom_when_undoped_percent": 0.9}, "scattering_potential_for_electrons_eV_ang3": 53.0, "dopant's_own_levels": [{"shell": "d", "lies": "in the conduction band", "mean_eV": 5.28, "range_eV": [4.89, 5.62], "filled_percent": 0, "on_the_dopant_percent": 42}], "energies_looked_at_eV": [-1.2, 5.5]}, "no_result": {"HSE06": "It wasn't run in this cell."}, "agreement": "The methods agree on the number of free carriers. At the undoped lattice the gap widens in r²SCAN, TASK and LAK. Against the rigid bands', the optical mass changes by no more than 8% in r²SCAN, TASK and LAK."}, "run_times": ["PBEsol relaxation of a doped cell in VASP, 12 runs (80 atoms): 398 to 792 s each on 16 vCPUs (AMD EPYC, Intel Xeon).", "r²SCAN relaxation of a doped cell in VASP, 9 runs (80 to 160 atoms): 2,385 to 14,984 s each on 32 vCPUs (AMD EPYC, Intel Xeon).", "r²SCAN bands of the doped cell in VASP (160 atoms): 9,249 s on 32 vCPUs (Intel Xeon).", "r²SCAN bands of the undoped cell in VASP (160 atoms): 5,321 s on 32 vCPUs (Intel Xeon).", "r²SCAN bands of the undoped cell with carriers in a uniform background in VASP (160 atoms): 2,669 s on 32 vCPUs (Intel Xeon).", "TASK bands of the doped cell in VASP (160 atoms): 9,171 s on 32 vCPUs (AMD EPYC).", "TASK bands of the undoped cell in VASP (160 atoms): 5,901 s on 32 vCPUs (AMD EPYC).", "TASK bands of the undoped cell with carriers in a uniform background in VASP (160 atoms): 4,263 s on 32 vCPUs (Intel Xeon).", "LAK bands of the doped cell in VASP (160 atoms): 11,336 s on 32 vCPUs (AMD EPYC).", "LAK bands of the undoped cell in VASP (160 atoms): 6,269 s on 32 vCPUs (AMD EPYC).", "LAK bands of the undoped cell with carriers in a uniform background in VASP (160 atoms): 4,341 s on 32 vCPUs (AMD EPYC).", "r²SCAN stress of the doped cell in VASP (160 atoms): 15,070 s on 32 vCPUs (AMD EPYC).", "r²SCAN stress of the undoped cell in VASP (160 atoms): 5,708 s on 32 vCPUs (Intel Xeon)."]}